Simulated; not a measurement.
{"material": "amorphous Si₀.₈Hf₀.₂O₁.₇₁N₀.₁₉ on 4H-SiC", "family": "amorphous insulators on GaN and silicon carbide", "design": {"channel": "4H-SiC", "host": "Si", "guest": "Hf", "share": 0.2, "nitrogen": 0.1}, "what": "one periodic stack of amorphous Si₀.₈Hf₀.₂O₁.₇₁N₀.₁₉ and 4H-SiC(0001), with two interfaces", "formula": "Hf7C120H24N8O70Si148", "method": "Quenched from the melt with the learned potential PET-MAD, and partly relaxed in r²SCAN with the channel's inner planes held. The barriers use this stack's line-up, HSE06 edges for the channel, and dielectric-dependent PBE0 edges for the vibrating glass. The channel is two mirrored halves, whose backs are capped with hydrogen and face each other across a gap.", "check_against_measurements": {"summary": "Barriers for holes were compared with 18 photoemission values from three groups, mostly of simple oxides on GaN. A change of insulator within one group's values was 0.63 eV off, against 1.03 eV for predicting no change, but among the metal oxides alone it was hardly better than predicting no change. Barriers for electrons failed the same check (1.6 eV off, no better than no change), and oxynitrides, the interface's own dipole and the other properties are unchecked.", "properties": {"barrier for holes": {"bar": "missed, with an error in a change of 0.63 eV, where 0.5 was allowed and predicting no change gives 1.03", "least_change_taken_as_resolved": "0.65 eV"}}, "failed": {"barrier for electrons": "an error in a change of 1.63 eV, against a bar of 0.50 and 1.60 for predicting no change"}}, "known_limit": "Against 12 measured cases on GaN and SiC, ten of this method's conduction edges were within about 0.8 eV, as often high as low. MgO's was about 3 eV too low, and that of an oxide of Al and Ti 1.5 eV too high. So a change in the barrier for electrons between insulators was no better than predicting none.", "caveats": ["By our own rule, a cell is partly crystallised if its cations' strongest Bragg peak is over half a perfect crystal's. Glassy ones have 0.15 to 0.4 of it, and some lie between.", "The hybrid's gaps of these glasses can miss those of real films by about 2 eV either way. Silica's is 9.9 eV against a measured 8.9 (Afanas'ev and Stesmans, 2000), and MgO's barriers on GaN are 2.3 eV for holes and 0.1 for electrons, against a measured 1.2 and 2.8 (Supardan and colleagues, 2019)."], "against_photoemission": "This very pair wasn't compared. In the check's SiO₂ on 4H-SiC, the insulator's conduction edge over the channel's valence edge is 0.13 eV above one group's measured value, and the barrier for holes is 0.88 eV above one group's measured value. Nitrogen moves the valence edge, and this design may miss by another amount.", "quench_ps": 13.8, "partly_crystallised": false, "strongest_bragg_peak_of_the_cations": 0.257, "barriers_ev": {"electrons": 2.47, "holes": 1.954}, "r2scan_gap_at_one_k_point_ev": 2.26, "largest_force_left_ev_angstrom": 0.058, "structure_from_learned_potential": {"lattice_angstrom": [[9.228, 5.328, 0.0], [-9.228, 5.328, 0.0], [0.0, 0.0, 45.644]], "sites_fractional": [["Si", 0.9966, 0.5021, 0.6003], ["Si", 0.17, 0.8361, 0.6004], ["Si", 0.9962, 0.9967, 0.5998], ["Si", 0.1633, 0.3304, 0.5999], ["Si", 0.3245, 0.6642, 0.6022], ["Si", 0.335, 0.1613, 0.5979], ["Si", 0.4905, 0.4861, 0.5996], ["Si", 0.6528, 0.822, 0.6013], ["Si", 0.5034, 0.9983, 0.5994], ["Si", 0.6675, 0.3326, 0.6003], ["Si", 0.8173, 0.6624, 0.6049], ["Si", 0.8325, 0.1646, 0.5988], ["C", 0.1624, 0.6669, 0.5865], ["C", 0.3329, 0.9974, 0.5848], ["C", 0.166, 0.1636, 0.5866], ["C", 0.3289, 0.4972, 0.5877], ["C", 0.4938, 0.8269, 0.5863], ["C", 0.499, 0.3273, 0.585], ["C", 0.6575, 0.6587, 0.5872], ["C", 0.8265, 0.9936, 0.5873], ["C", 0.6701, 0.1678, 0.5861], ["C", 0.8298, 0.503, 0.5877], ["C", 0.9937, 0.8274, 0.5897], ["C", 0.9982, 0.3331, 0.5864], ["Si", 0.1662, 0.6672, 0.5454], ["Si", 0.3333, 0.9993, 0.5444], ["Si", 0.1668, 0.1662, 0.545], ["Si", 0.3327, 0.5002, 0.5457], ["Si", 0.4986, 0.8316, 0.5454], ["Si", 0.5002, 0.3322, 0.5444], ["Si", 0.6653, 0.665, 0.5456], ["Si", 0.8313, 0.9985, 0.5453], ["Si", 0.6677, 0.1673, 0.5449], ["Si", 0.8326, 0.5015, 0.5459], ["Si", 0.9982, 0.8312, 0.5463], ["Si", 0.9996, 0.3335, 0.545], ["C", 0.1667, 0.5, 0.5316], ["C", 0.3333, 0.8333, 0.5316], ["C", 0.1667, 1.0, 0.5316], ["C", 0.3333, 0.3333, 0.5316], ["C", 0.5, 0.6667, 0.5316], ["C", 0.5, 0.1667, 0.5316], ["C", 0.6667, 0.5, 0.5316], ["C", 0.8333, 0.8333, 0.5316], ["C", 0.6667, 1.0, 0.5316], ["C", 0.8333, 0.3333, 0.5316], ["C", 0.0, 0.6667, 0.5316], ["C", 0.0, 0.1667, 0.5316], ["Si", 0.1667, 0.5, 0.4901], ["Si", 0.3333, 0.8333, 0.4901], ["Si", 0.1667, 1.0, 0.4901], ["Si", 0.3333, 0.3333, 0.4901], ["Si", 0.5, 0.6667, 0.4901], ["Si", 0.5, 0.1667, 0.4901], ["Si", 0.6667, 0.5, 0.4901], ["Si", 0.8333, 0.8333, 0.4901], ["Si", 0.6667, 1.0, 0.4901], ["Si", 0.8333, 0.3333, 0.4901], ["Si", 0.0, 0.6667, 0.4901], ["Si", 0.0, 0.1667, 0.4901], ["C", 0.1667, 0.6667, 0.4763], ["C", 0.3333, 0.0, 0.4763], ["C", 0.1667, 0.1667, 0.4763], ["C", 0.3333, 0.5, 0.4763], ["C", 0.5, 0.8333, 0.4763], ["C", 0.5, 0.3333, 0.4763], ["C", 0.6667, 0.6667, 0.4763], ["C", 0.8333, 0.0, 0.4763], ["C", 0.6667, 0.1667, 0.4763], ["C", 0.8333, 0.5, 0.4763], ["C", 0.0, 0.8333, 0.4763], ["C", 0.0, 0.3333, 0.4763], ["Si", 0.1667, 0.6667, 0.4349], ["Si", 0.3333, 0.0, 0.4349], ["Si", 0.1667, 0.1667, 0.4349], ["Si", 0.3333, 0.5, 0.4349], ["Si", 0.5, 0.8333, 0.4349], ["Si", 0.5, 0.3333, 0.4349], ["Si", 0.6667, 0.6667, 0.4349], ["Si", 0.8333, 0.0, 0.4349], ["Si", 0.6667, 0.1667, 0.4349], ["Si", 0.8333, 0.5, 0.4349], ["Si", 0.0, 0.8333, 0.4349], ["Si", 0.0, 0.3333, 0.4349], ["C", 1.0, 0.5, 0.4212], ["C", 0.1667, 0.8333, 0.4212], ["C", 0.0, 0.0, 0.4212], ["C", 0.1667, 0.3333, 0.4212], ["C", 0.3333, 0.6667, 0.4212], ["C", 0.3333, 0.1667, 0.4212], ["C", 0.5, 0.5, 0.4212], ["C", 0.6667, 0.8333, 0.4212], ["C", 0.5, 1.0, 0.4212], ["C", 0.6667, 0.3333, 0.4212], ["C", 0.8333, 0.6667, 0.4212], ["C", 0.8333, 0.1667, 0.4212], ["Si", 1.0, 0.5, 0.3797], ["Si", 0.1667, 0.8333, 0.3797], ["Si", 0.0, 0.0, 0.3797], ["Si", 0.1667, 0.3333, 0.3797], ["Si", 0.3333, 0.6667, 0.3797], ["Si", 0.3333, 0.1667, 0.3797], ["Si", 0.5, 0.5, 0.3797], ["Si", 0.6667, 0.8333, 0.3797], ["Si", 0.5, 1.0, 0.3797], ["Si", 0.6667, 0.3333, 0.3797], ["Si", 0.8333, 0.6667, 0.3797], ["Si", 0.8333, 0.1667, 0.3797], ["C", 0.1667, 0.6667, 0.3659], ["C", 0.3333, 0.0, 0.3659], ["C", 0.1667, 0.1667, 0.3659], ["C", 0.3333, 0.5, 0.3659], ["C", 0.5, 0.8333, 0.3659], ["C", 0.5, 0.3333, 0.3659], ["C", 0.6667, 0.6667, 0.3659], ["C", 0.8333, 0.0, 0.3659], ["C", 0.6667, 0.1667, 0.3659], ["C", 0.8333, 0.5, 0.3659], ["C", 0.0, 0.8333, 0.3659], ["C", 0.0, 0.3333, 0.3659], ["H", 0.1667, 0.6667, 0.3425], ["H", 0.3333, 0.0, 0.3425], ["H", 0.1667, 0.1667, 0.3425], ["H", 0.3333, 0.5, 0.3425], ["H", 0.5, 0.8333, 0.3425], ["H", 0.5, 0.3333, 0.3425], ["H", 0.6667, 0.6667, 0.3425], ["H", 0.8333, 0.0, 0.3425], ["H", 0.6667, 0.1667, 0.3425], ["H", 0.8333, 0.5, 0.3425], ["H", 0.0, 0.8333, 0.3425], ["H", 0.0, 0.3333, 0.3425], ["Si", 0.0016, 0.5012, 0.0006], ["Si", 0.1627, 0.8335, 0.9983], ["Si", 0.001, 0.0047, 0.0008], ["Si", 0.1672, 0.3396, 0.0005], ["Si", 0.3359, 0.6786, 0.0008], ["Si", 0.3288, 0.171, 0.9987], ["Si", 0.5052, 0.5135, 0.9987], ["Si", 0.6756, 0.8484, 0.002], ["Si", 0.4989, 0.0064, 0.0002], ["Si", 0.6663, 0.3322, 0.9986], ["Si", 0.8324, 0.6679, 0.0001], ["Si", 0.8402, 0.1744, 0.0003], ["C", 0.165, 0.6694, 0.0139], ["C", 0.3293, 0.0032, 0.0132], ["C", 0.1669, 0.1721, 0.0138], ["C", 0.3358, 0.5077, 0.0125], ["C", 0.5039, 0.8414, 0.0143], ["C", 0.5007, 0.3394, 0.0113], ["C", 0.6701, 0.675, 0.0137], ["C", 0.8399, 0.0102, 0.0158], ["C", 0.6689, 0.1696, 0.0132], ["C", 0.8327, 0.4998, 0.013], ["C", 0.9996, 0.8358, 0.013], ["C", 0.0023, 0.3389, 0.0149], ["Si", 0.1662, 0.6671, 0.0552], ["Si", 0.332, 0.0003, 0.0547], ["Si", 0.1666, 0.1673, 0.0552], ["Si", 0.334, 0.5015, 0.0548], ["Si", 0.5007, 0.835, 0.0555], ["Si", 0.5001, 0.3343, 0.0542], ["Si", 0.6672, 0.668, 0.0552], ["Si", 0.8347, 0.0022, 0.0561], ["Si", 0.667, 0.1669, 0.0549], ["Si", 0.833, 0.4994, 0.0549], ["Si", 0.0004, 0.8337, 0.0549], ["Si", 0.0002, 0.334, 0.0557], ["C", 0.1667, 0.5, 0.0688], ["C", 0.3333, 0.8333, 0.0688], ["C", 0.1667, 1.0, 0.0688], ["C", 0.3333, 0.3333, 0.0688], ["C", 0.5, 0.6667, 0.0688], ["C", 0.5, 0.1667, 0.0688], ["C", 0.6667, 0.5, 0.0688], ["C", 0.8333, 0.8333, 0.0688], ["C", 0.6667, 1.0, 0.0688], ["C", 0.8333, 0.3333, 0.0688], ["C", 0.0, 0.6667, 0.0688], ["C", 0.0, 0.1667, 0.0688], ["Si", 0.1667, 0.5, 0.1103], ["Si", 0.3333, 0.8333, 0.1103], ["Si", 0.1667, 1.0, 0.1103], ["Si", 0.3333, 0.3333, 0.1103], ["Si", 0.5, 0.6667, 0.1103], ["Si", 0.5, 0.1667, 0.1103], ["Si", 0.6667, 0.5, 0.1103], ["Si", 0.8333, 0.8333, 0.1103], ["Si", 0.6667, 1.0, 0.1103], ["Si", 0.8333, 0.3333, 0.1103], ["Si", 0.0, 0.6667, 0.1103], ["Si", 0.0, 0.1667, 0.1103], ["C", 0.1667, 0.6667, 0.1241], ["C", 0.3333, 0.0, 0.1241], ["C", 0.1667, 0.1667, 0.1241], ["C", 0.3333, 0.5, 0.1241], ["C", 0.5, 0.8333, 0.1241], ["C", 0.5, 0.3333, 0.1241], ["C", 0.6667, 0.6667, 0.1241], ["C", 0.8333, 0.0, 0.1241], ["C", 0.6667, 0.1667, 0.1241], ["C", 0.8333, 0.5, 0.1241], ["C", 0.0, 0.8333, 0.1241], ["C", 0.0, 0.3333, 0.1241], ["Si", 0.1667, 0.6667, 0.1655], ["Si", 0.3333, 0.0, 0.1655], ["Si", 0.1667, 0.1667, 0.1655], ["Si", 0.3333, 0.5, 0.1655], ["Si", 0.5, 0.8333, 0.1655], ["Si", 0.5, 0.3333, 0.1655], ["Si", 0.6667, 0.6667, 0.1655], ["Si", 0.8333, 0.0, 0.1655], ["Si", 0.6667, 0.1667, 0.1655], ["Si", 0.8333, 0.5, 0.1655], ["Si", 0.0, 0.8333, 0.1655], ["Si", 0.0, 0.3333, 0.1655], ["C", 1.0, 0.5, 0.1792], ["C", 0.1667, 0.8333, 0.1792], ["C", 0.0, 0.0, 0.1792], ["C", 0.1667, 0.3333, 0.1792], ["C", 0.3333, 0.6667, 0.1792], ["C", 0.3333, 0.1667, 0.1792], ["C", 0.5, 0.5, 0.1792], ["C", 0.6667, 0.8333, 0.1792], ["C", 0.5, 1.0, 0.1792], ["C", 0.6667, 0.3333, 0.1792], ["C", 0.8333, 0.6667, 0.1792], ["C", 0.8333, 0.1667, 0.1792], ["Si", 1.0, 0.5, 0.2207], ["Si", 0.1667, 0.8333, 0.2207], ["Si", 0.0, 0.0, 0.2207], ["Si", 0.1667, 0.3333, 0.2207], ["Si", 0.3333, 0.6667, 0.2207], ["Si", 0.3333, 0.1667, 0.2207], ["Si", 0.5, 0.5, 0.2207], ["Si", 0.6667, 0.8333, 0.2207], ["Si", 0.5, 1.0, 0.2207], ["Si", 0.6667, 0.3333, 0.2207], ["Si", 0.8333, 0.6667, 0.2207], ["Si", 0.8333, 0.1667, 0.2207], ["C", 0.1667, 0.6667, 0.2345], ["C", 0.3333, 0.0, 0.2345], ["C", 0.1667, 0.1667, 0.2345], ["C", 0.3333, 0.5, 0.2345], ["C", 0.5, 0.8333, 0.2345], ["C", 0.5, 0.3333, 0.2345], ["C", 0.6667, 0.6667, 0.2345], ["C", 0.8333, 0.0, 0.2345], ["C", 0.6667, 0.1667, 0.2345], ["C", 0.8333, 0.5, 0.2345], ["C", 0.0, 0.8333, 0.2345], ["C", 0.0, 0.3333, 0.2345], ["H", 0.1667, 0.6667, 0.2579], ["H", 0.3333, 0.0, 0.2579], ["H", 0.1667, 0.1667, 0.2579], ["H", 0.3333, 0.5, 0.2579], ["H", 0.5, 0.8333, 0.2579], ["H", 0.5, 0.3333, 0.2579], ["H", 0.6667, 0.6667, 0.2579], ["H", 0.8333, 0.0, 0.2579], ["H", 0.6667, 0.1667, 0.2579], ["H", 0.8333, 0.5, 0.2579], ["H", 0.0, 0.8333, 0.2579], ["H", 0.0, 0.3333, 0.2579], ["Si", 0.1038, 0.868, 0.7107], ["O", 0.778, 0.6657, 0.6409], ["O", 0.6564, 0.7421, 0.7545], ["O", 0.2049, 0.8691, 0.6361], ["O", 0.8568, 0.0047, 0.9153], ["Si", 0.5099, 0.1562, 0.7006], ["Si", 0.964, 0.4194, 0.8853], ["O", 0.0007, 0.4816, 0.9632], ["O", 0.061, 0.5194, 0.8577], ["O", 0.1792, 0.2765, 0.7816], ["O", 0.6599, 0.3061, 0.9627], ["O", 0.3865, 0.6768, 0.7701], ["Si", 0.2443, 0.4224, 0.9047], ["O", 0.6559, 0.1209, 0.918], ["O", 0.3842, 0.0131, 0.6835], ["O", 0.2083, 0.6946, 0.8115], ["Si", 0.1358, 0.1673, 0.7041], ["O", 0.0597, 0.1217, 0.7369], ["O", 0.619, 0.0228, 0.8582], ["O", 0.4939, 0.823, 0.8165], ["O", 0.5773, 0.2591, 0.8472], ["O", 0.225, 0.8818, 0.7342], ["O", 0.7577, 0.8249, 0.6875], ["O", 0.3452, 0.7177, 0.966], ["O", 0.5905, 0.5546, 0.8482], ["Si", 0.5049, 0.319, 0.6502], ["O", 0.983, 0.4312, 0.6878], ["O", 0.4659, 0.1991, 0.9204], ["O", 0.1531, 0.3464, 0.9647], ["N", 0.6899, 0.2075, 0.6986], ["O", 0.0, 0.1536, 0.6841], ["Si", 0.3307, 0.8478, 0.9495], ["Si", 0.9528, 0.0159, 0.8242], ["Si", 0.0033, 0.1598, 0.6492], ["O", 0.1601, 0.0332, 0.6958], ["Si", 0.4953, 0.6105, 0.7633], ["O", 0.2663, 0.0942, 0.7671], ["Si", 0.5125, 0.592, 0.8731], ["O", 0.3292, 0.5474, 0.9284], ["N", 0.0613, 0.3679, 0.9097], ["Hf", 0.9961, 0.9562, 0.8943], ["N", 0.512, 0.0062, 0.6353], ["Hf", 0.7997, 0.8841, 0.7287], ["O", 0.6972, 0.4045, 0.7953], ["O", 0.3061, 0.176, 0.9633], ["Hf", 0.9712, 0.665, 0.9359], ["O", 0.8311, 0.651, 0.9648], ["O", 0.9573, 0.8329, 0.7278], ["Hf", 0.5366, 0.3968, 0.8198], ["Hf", 0.8165, 0.3138, 0.6643], ["Si", 0.105, 0.5296, 0.823], ["N", 0.4767, 0.0094, 0.9627], ["Si", 0.8512, 0.0182, 0.9506], ["O", 0.4334, 0.5164, 0.7337], ["Si", 0.1285, 0.1181, 0.7691], ["O", 0.492, 0.2883, 0.6851], ["O", 0.5703, 0.7745, 0.8677], ["N", 0.8698, 0.1829, 0.9616], ["O", 0.0955, 0.7482, 0.688], ["O", 0.1414, 0.3046, 0.6358], ["Hf", 0.1478, 0.6085, 0.6711], ["O", 0.2744, 0.2918, 0.912], ["Si", 0.621, 0.8892, 0.8391], ["O", 0.3227, 0.2833, 0.8285], ["Si", 0.3068, 0.1747, 0.9275], ["O", 0.2927, 0.6513, 0.6367], ["Si", 0.6723, 0.7105, 0.6618], ["O", 0.7098, 0.8901, 0.9674], ["O", 0.1843, 0.0279, 0.9126], ["O", 0.5652, 0.5698, 0.9052], ["O", 0.2912, 0.585, 0.6943], ["O", 0.9882, 0.4985, 0.6359], ["Si", 0.1952, 0.3072, 0.8167], ["O", 0.8594, 0.1731, 0.6373], ["N", 0.1623, 0.8152, 0.9601], ["O", 0.7903, 0.2738, 0.759], ["O", 0.8246, 0.2828, 0.8705], ["O", 0.994, 0.9452, 0.8511], ["N", 0.6636, 0.3401, 0.638], ["O", 0.4682, 0.4353, 0.6345], ["O", 0.0371, 0.1891, 0.8311], ["Si", 0.7996, 0.3357, 0.7919], ["O", 0.5679, 0.7844, 0.9266], ["Si", 0.0162, 0.3442, 0.9476], ["O", 0.2698, 0.3264, 0.6975], ["Si", 0.6882, 0.1529, 0.7348], ["O", 0.5217, 0.5465, 0.9633], ["O", 0.7764, 0.9396, 0.8257], ["Si", 0.361, 0.7741, 0.7937], ["O", 0.3606, 0.1576, 0.6359], ["O", 0.9663, 0.4511, 0.8015], ["O", 0.6322, 0.7953, 0.6367], ["O", 0.9992, 0.9986, 0.7906], ["O", 0.5316, 0.5802, 0.6794], ["Hf", 0.5587, 0.9239, 0.9021], ["Si", 0.3657, 0.9937, 0.6486], ["O", 0.7472, 0.1998, 0.8151], ["Si", 0.5694, 0.165, 0.9412], ["O", 0.2115, 0.4634, 0.8207], ["Si", 0.6898, 0.2037, 0.848], ["O", 0.7304, 0.0274, 0.7352], ["O", 0.9224, 0.7643, 0.9066], ["O", 0.5003, 0.513, 0.7893], ["O", 0.92, 0.508, 0.9073], ["N", 0.503, 0.1149, 0.7373], ["O", 0.3334, 0.5004, 0.8743], ["Si", 0.5011, 0.615, 0.9334], ["O", 0.3786, 0.9239, 0.7814], ["Si", 0.3443, 0.0037, 0.7552], ["Si", 0.3827, 0.5058, 0.7003], ["O", 0.9936, 0.0158, 0.6356], ["O", 0.3574, 0.8548, 0.9142], ["O", 0.9871, 0.005, 0.9646]]}, "structure_after_r2scan": {"lattice_angstrom": [[9.228, 5.328, 0.0], [-9.228, 5.328, 0.0], [0.0, 0.0, 45.644]], "sites_fractional": [["Si", 0.9978, 0.5016, 0.6003], ["Si", 0.1706, 0.8355, 0.6005], ["Si", 0.9967, 0.996, 0.5999], ["Si", 0.1638, 0.3294, 0.6001], ["Si", 0.3254, 0.6626, 0.6022], ["Si", 0.3354, 0.1608, 0.598], ["Si", 0.4915, 0.4854, 0.5999], ["Si", 0.6538, 0.8209, 0.6013], ["Si", 0.5037, 0.9965, 0.5997], ["Si", 0.6684, 0.3322, 0.6003], ["Si", 0.8192, 0.6621, 0.6045], ["Si", 0.833, 0.1633, 0.599], ["C", 0.1635, 0.6664, 0.5866], ["C", 0.3336, 0.9971, 0.5849], ["C", 0.1665, 0.1629, 0.5868], ["C", 0.3298, 0.496, 0.5878], ["C", 0.4947, 0.826, 0.5865], ["C", 0.4995, 0.3268, 0.5851], ["C", 0.6583, 0.658, 0.5871], ["C", 0.8272, 0.9927, 0.5874], ["C", 0.6702, 0.1667, 0.5863], ["C", 0.831, 0.5023, 0.5877], ["C", 0.995, 0.8275, 0.5896], ["C", 0.9988, 0.3323, 0.5866], ["Si", 0.1663, 0.6671, 0.5455], ["Si", 0.3334, 0.9993, 0.5446], ["Si", 0.167, 0.1661, 0.5451], ["Si", 0.3329, 0.4998, 0.5458], ["Si", 0.4986, 0.8313, 0.5455], ["Si", 0.5004, 0.3322, 0.5445], ["Si", 0.665, 0.6647, 0.5457], ["Si", 0.8313, 0.9983, 0.5455], ["Si", 0.6677, 0.167, 0.5451], ["Si", 0.8329, 0.5013, 0.5459], ["Si", 0.9985, 0.8312, 0.5463], ["Si", 0.9998, 0.3336, 0.5452], ["C", 0.1667, 0.5, 0.5316], ["C", 0.3333, 0.8333, 0.5316], ["C", 0.1667, 1.0, 0.5316], ["C", 0.3333, 0.3333, 0.5316], ["C", 0.5, 0.6667, 0.5316], ["C", 0.5, 0.1667, 0.5316], ["C", 0.6667, 0.5, 0.5316], ["C", 0.8333, 0.8333, 0.5316], ["C", 0.6667, 1.0, 0.5316], ["C", 0.8333, 0.3333, 0.5316], ["C", 0.0, 0.6667, 0.5316], ["C", 0.0, 0.1667, 0.5316], ["Si", 0.1667, 0.5, 0.4901], ["Si", 0.3333, 0.8333, 0.4901], ["Si", 0.1667, 1.0, 0.4901], ["Si", 0.3333, 0.3333, 0.4901], ["Si", 0.5, 0.6667, 0.4901], ["Si", 0.5, 0.1667, 0.4901], ["Si", 0.6667, 0.5, 0.4901], ["Si", 0.8333, 0.8333, 0.4901], ["Si", 0.6667, 1.0, 0.4901], ["Si", 0.8333, 0.3333, 0.4901], ["Si", 0.0, 0.6667, 0.4901], ["Si", 0.0, 0.1667, 0.4901], ["C", 0.1667, 0.6667, 0.4763], ["C", 0.3333, 0.0, 0.4763], ["C", 0.1667, 0.1667, 0.4763], ["C", 0.3333, 0.5, 0.4763], ["C", 0.5, 0.8333, 0.4763], ["C", 0.5, 0.3333, 0.4763], ["C", 0.6667, 0.6667, 0.4763], ["C", 0.8333, 0.0, 0.4763], ["C", 0.6667, 0.1667, 0.4763], ["C", 0.8333, 0.5, 0.4763], ["C", 0.0, 0.8333, 0.4763], ["C", 0.0, 0.3333, 0.4763], ["Si", 0.1667, 0.6667, 0.4349], ["Si", 0.3333, 0.0, 0.4349], ["Si", 0.1667, 0.1667, 0.4349], ["Si", 0.3333, 0.5, 0.4349], ["Si", 0.5, 0.8333, 0.4349], ["Si", 0.5, 0.3333, 0.4349], ["Si", 0.6667, 0.6667, 0.4349], ["Si", 0.8333, 0.0, 0.4349], ["Si", 0.6667, 0.1667, 0.4349], ["Si", 0.8333, 0.5, 0.4349], ["Si", 0.0, 0.8333, 0.4349], ["Si", 0.0, 0.3333, 0.4349], ["C", 1.0, 0.5, 0.4212], ["C", 0.1667, 0.8333, 0.4212], ["C", 0.0, 0.0, 0.4212], ["C", 0.1667, 0.3333, 0.4212], ["C", 0.3333, 0.6667, 0.4212], ["C", 0.3333, 0.1667, 0.4212], ["C", 0.5, 0.5, 0.4212], ["C", 0.6667, 0.8333, 0.4212], ["C", 0.5, 1.0, 0.4212], ["C", 0.6667, 0.3333, 0.4212], ["C", 0.8333, 0.6667, 0.4212], ["C", 0.8333, 0.1667, 0.4212], ["Si", 1.0, 0.5, 0.3797], ["Si", 0.1667, 0.8333, 0.3797], ["Si", 0.0, 0.0, 0.3797], ["Si", 0.1667, 0.3333, 0.3797], ["Si", 0.3333, 0.6667, 0.3797], ["Si", 0.3333, 0.1667, 0.3797], ["Si", 0.5, 0.5, 0.3797], ["Si", 0.6667, 0.8333, 0.3797], ["Si", 0.5, 1.0, 0.3797], ["Si", 0.6667, 0.3333, 0.3797], ["Si", 0.8333, 0.6667, 0.3797], ["Si", 0.8333, 0.1667, 0.3797], ["C", 0.1667, 0.6667, 0.3659], ["C", 0.3333, 0.0, 0.3659], ["C", 0.1667, 0.1667, 0.3659], ["C", 0.3333, 0.5, 0.3659], ["C", 0.5, 0.8333, 0.3659], ["C", 0.5, 0.3333, 0.3659], ["C", 0.6667, 0.6667, 0.3659], ["C", 0.8333, 0.0, 0.3659], ["C", 0.6667, 0.1667, 0.3659], ["C", 0.8333, 0.5, 0.3659], ["C", 0.0, 0.8333, 0.3659], ["C", 0.0, 0.3333, 0.3659], ["H", 0.1667, 0.6667, 0.3425], ["H", 0.3333, 0.0, 0.3425], ["H", 0.1667, 0.1667, 0.3425], ["H", 0.3333, 0.5, 0.3425], ["H", 0.5, 0.8333, 0.3425], ["H", 0.5, 0.3333, 0.3425], ["H", 0.6667, 0.6667, 0.3425], ["H", 0.8333, 0.0, 0.3425], ["H", 0.6667, 0.1667, 0.3425], ["H", 0.8333, 0.5, 0.3425], ["H", 0.0, 0.8333, 0.3425], ["H", 0.0, 0.3333, 0.3425], ["Si", 0.0025, 0.4988, 0.0007], ["Si", 0.1638, 0.8313, 0.9983], ["Si", 0.0021, 0.0028, 0.001], ["Si", 0.1684, 0.3378, 0.0006], ["Si", 0.3369, 0.6762, 0.0007], ["Si", 0.3298, 0.1695, 0.9988], ["Si", 0.5061, 0.5117, 0.9987], ["Si", 0.6765, 0.8458, 0.0018], ["Si", 0.4989, 0.004, 0.0003], ["Si", 0.6669, 0.33, 0.9985], ["Si", 0.8334, 0.6661, 0.0001], ["Si", 0.8408, 0.1718, 0.0001], ["C", 0.166, 0.6673, 0.014], ["C", 0.3302, 0.0019, 0.0132], ["C", 0.1679, 0.1707, 0.0138], ["C", 0.3368, 0.5059, 0.0126], ["C", 0.5049, 0.8395, 0.0142], ["C", 0.5018, 0.3381, 0.0112], ["C", 0.6709, 0.6731, 0.0137], ["C", 0.8404, 0.008, 0.0158], ["C", 0.6695, 0.1676, 0.0133], ["C", 0.8333, 0.4978, 0.0128], ["C", 0.0006, 0.8341, 0.0131], ["C", 0.0027, 0.3365, 0.0149], ["Si", 0.1662, 0.6666, 0.0552], ["Si", 0.3319, 1.0, 0.0547], ["Si", 0.1666, 0.1671, 0.0551], ["Si", 0.334, 0.5011, 0.0547], ["Si", 0.501, 0.8346, 0.0553], ["Si", 0.5003, 0.3341, 0.0541], ["Si", 0.6674, 0.6677, 0.0551], ["Si", 0.8347, 0.0018, 0.056], ["Si", 0.6672, 0.1664, 0.0549], ["Si", 0.8331, 0.4989, 0.0548], ["Si", 0.0005, 0.8335, 0.0548], ["Si", 0.0001, 0.3335, 0.0557], ["C", 0.1667, 0.5, 0.0688], ["C", 0.3333, 0.8333, 0.0688], ["C", 0.1667, 1.0, 0.0688], ["C", 0.3333, 0.3333, 0.0688], ["C", 0.5, 0.6667, 0.0688], ["C", 0.5, 0.1667, 0.0688], ["C", 0.6667, 0.5, 0.0688], ["C", 0.8333, 0.8333, 0.0688], ["C", 0.6667, 1.0, 0.0688], ["C", 0.8333, 0.3333, 0.0688], ["C", 0.0, 0.6667, 0.0688], ["C", 0.0, 0.1667, 0.0688], ["Si", 0.1667, 0.5, 0.1103], ["Si", 0.3333, 0.8333, 0.1103], ["Si", 0.1667, 1.0, 0.1103], ["Si", 0.3333, 0.3333, 0.1103], ["Si", 0.5, 0.6667, 0.1103], ["Si", 0.5, 0.1667, 0.1103], ["Si", 0.6667, 0.5, 0.1103], ["Si", 0.8333, 0.8333, 0.1103], ["Si", 0.6667, 1.0, 0.1103], ["Si", 0.8333, 0.3333, 0.1103], ["Si", 0.0, 0.6667, 0.1103], ["Si", 0.0, 0.1667, 0.1103], ["C", 0.1667, 0.6667, 0.1241], ["C", 0.3333, 0.0, 0.1241], ["C", 0.1667, 0.1667, 0.1241], ["C", 0.3333, 0.5, 0.1241], ["C", 0.5, 0.8333, 0.1241], ["C", 0.5, 0.3333, 0.1241], ["C", 0.6667, 0.6667, 0.1241], ["C", 0.8333, 0.0, 0.1241], ["C", 0.6667, 0.1667, 0.1241], ["C", 0.8333, 0.5, 0.1241], ["C", 0.0, 0.8333, 0.1241], ["C", 0.0, 0.3333, 0.1241], ["Si", 0.1667, 0.6667, 0.1655], ["Si", 0.3333, 0.0, 0.1655], ["Si", 0.1667, 0.1667, 0.1655], ["Si", 0.3333, 0.5, 0.1655], ["Si", 0.5, 0.8333, 0.1655], ["Si", 0.5, 0.3333, 0.1655], ["Si", 0.6667, 0.6667, 0.1655], ["Si", 0.8333, 0.0, 0.1655], ["Si", 0.6667, 0.1667, 0.1655], ["Si", 0.8333, 0.5, 0.1655], ["Si", 0.0, 0.8333, 0.1655], ["Si", 0.0, 0.3333, 0.1655], ["C", 1.0, 0.5, 0.1792], ["C", 0.1667, 0.8333, 0.1792], ["C", 0.0, 0.0, 0.1792], ["C", 0.1667, 0.3333, 0.1792], ["C", 0.3333, 0.6667, 0.1792], ["C", 0.3333, 0.1667, 0.1792], ["C", 0.5, 0.5, 0.1792], ["C", 0.6667, 0.8333, 0.1792], ["C", 0.5, 1.0, 0.1792], ["C", 0.6667, 0.3333, 0.1792], ["C", 0.8333, 0.6667, 0.1792], ["C", 0.8333, 0.1667, 0.1792], ["Si", 1.0, 0.5, 0.2207], ["Si", 0.1667, 0.8333, 0.2207], ["Si", 0.0, 0.0, 0.2207], ["Si", 0.1667, 0.3333, 0.2207], ["Si", 0.3333, 0.6667, 0.2207], ["Si", 0.3333, 0.1667, 0.2207], ["Si", 0.5, 0.5, 0.2207], ["Si", 0.6667, 0.8333, 0.2207], ["Si", 0.5, 1.0, 0.2207], ["Si", 0.6667, 0.3333, 0.2207], ["Si", 0.8333, 0.6667, 0.2207], ["Si", 0.8333, 0.1667, 0.2207], ["C", 0.1667, 0.6667, 0.2345], ["C", 0.3333, 0.0, 0.2345], ["C", 0.1667, 0.1667, 0.2345], ["C", 0.3333, 0.5, 0.2345], ["C", 0.5, 0.8333, 0.2345], ["C", 0.5, 0.3333, 0.2345], ["C", 0.6667, 0.6667, 0.2345], ["C", 0.8333, 0.0, 0.2345], ["C", 0.6667, 0.1667, 0.2345], ["C", 0.8333, 0.5, 0.2345], ["C", 0.0, 0.8333, 0.2345], ["C", 0.0, 0.3333, 0.2345], ["H", 0.1667, 0.6667, 0.2579], ["H", 0.3333, 0.0, 0.2579], ["H", 0.1667, 0.1667, 0.2579], ["H", 0.3333, 0.5, 0.2579], ["H", 0.5, 0.8333, 0.2579], ["H", 0.5, 0.3333, 0.2579], ["H", 0.6667, 0.6667, 0.2579], ["H", 0.8333, 0.0, 0.2579], ["H", 0.6667, 0.1667, 0.2579], ["H", 0.8333, 0.5, 0.2579], ["H", 0.0, 0.8333, 0.2579], ["H", 0.0, 0.3333, 0.2579], ["Si", 0.1074, 0.8645, 0.7106], ["O", 0.7802, 0.6644, 0.6406], ["O", 0.6595, 0.7355, 0.7534], ["O", 0.2054, 0.8683, 0.6362], ["O", 0.8635, 0.9997, 0.9152], ["Si", 0.5154, 0.153, 0.7005], ["Si", 0.968, 0.4155, 0.8851], ["O", 0.0014, 0.4778, 0.9632], ["O", 0.0661, 0.5173, 0.8579], ["O", 0.1841, 0.2709, 0.7823], ["O", 0.6626, 0.3013, 0.9627], ["O", 0.3913, 0.6703, 0.77], ["Si", 0.249, 0.4187, 0.9047], ["O", 0.656, 0.1126, 0.9181], ["O", 0.3863, 0.011, 0.6838], ["O", 0.2158, 0.689, 0.8118], ["Si", 0.1399, 0.1635, 0.7039], ["O", 0.0695, 0.1199, 0.7371], ["O", 0.6238, 0.019, 0.8576], ["O", 0.5011, 0.8185, 0.8161], ["O", 0.5837, 0.2557, 0.8472], ["O", 0.2286, 0.8803, 0.7343], ["O", 0.7627, 0.8238, 0.6871], ["O", 0.3465, 0.7145, 0.9659], ["O", 0.5991, 0.5524, 0.8484], ["Si", 0.5075, 0.3175, 0.6505], ["O", 0.9877, 0.4269, 0.6879], ["O", 0.4696, 0.1961, 0.9204], ["O", 0.1554, 0.3451, 0.9648], ["N", 0.695, 0.2037, 0.6984], ["O", 0.0026, 0.1502, 0.6845], ["Si", 0.331, 0.844, 0.9494], ["Si", 0.9604, 0.0092, 0.8245], ["Si", 0.004, 0.1581, 0.6496], ["O", 0.1618, 0.0282, 0.6954], ["Si", 0.4994, 0.6041, 0.7627], ["O", 0.2752, 0.092, 0.7677], ["Si", 0.5191, 0.5888, 0.8731], ["O", 0.3339, 0.5441, 0.9283], ["N", 0.0662, 0.3659, 0.9098], ["Hf", 0.0011, 0.9496, 0.8942], ["N", 0.5114, 0.0028, 0.6356], ["Hf", 0.8033, 0.8799, 0.7281], ["O", 0.705, 0.4019, 0.7953], ["O", 0.3087, 0.1734, 0.9634], ["Hf", 0.9728, 0.6571, 0.9364], ["O", 0.8342, 0.65, 0.9647], ["O", 0.961, 0.8295, 0.7279], ["Hf", 0.5451, 0.3954, 0.8197], ["Hf", 0.8206, 0.3153, 0.6642], ["Si", 0.1109, 0.5244, 0.8233], ["N", 0.4764, 0.0055, 0.9627], ["Si", 0.8546, 0.0148, 0.9504], ["O", 0.4339, 0.5062, 0.7337], ["Si", 0.136, 0.1139, 0.7693], ["O", 0.4975, 0.2861, 0.6854], ["O", 0.575, 0.7708, 0.8675], ["N", 0.8727, 0.1792, 0.9614], ["O", 0.099, 0.7439, 0.6882], ["O", 0.1412, 0.3031, 0.6362], ["Hf", 0.1513, 0.6041, 0.6712], ["O", 0.2778, 0.2876, 0.9123], ["Si", 0.6274, 0.8855, 0.8388], ["O", 0.3323, 0.2812, 0.8289], ["Si", 0.3102, 0.1706, 0.9277], ["O", 0.2942, 0.648, 0.6368], ["Si", 0.6753, 0.7091, 0.6614], ["O", 0.7129, 0.8864, 0.9671], ["O", 0.188, 0.0229, 0.913], ["O", 0.572, 0.5693, 0.9054], ["O", 0.2943, 0.5805, 0.6947], ["O", 0.99, 0.4987, 0.636], ["Si", 0.2019, 0.3011, 0.8173], ["O", 0.8598, 0.1714, 0.6377], ["N", 0.1626, 0.8104, 0.9602], ["O", 0.7972, 0.2718, 0.7586], ["O", 0.8307, 0.2774, 0.8702], ["O", 0.9979, 0.9343, 0.8512], ["N", 0.6655, 0.3388, 0.6381], ["O", 0.4697, 0.4333, 0.6349], ["O", 0.0457, 0.1815, 0.8322], ["Si", 0.8066, 0.3325, 0.7915], ["O", 0.5697, 0.7833, 0.9263], ["Si", 0.0182, 0.3404, 0.9476], ["O", 0.2743, 0.3218, 0.6965], ["Si", 0.6946, 0.1502, 0.7345], ["O", 0.5251, 0.5466, 0.9634], ["O", 0.7839, 0.9364, 0.8259], ["Si", 0.3669, 0.7687, 0.7934], ["O", 0.3626, 0.1565, 0.6362], ["O", 0.9727, 0.4463, 0.8017], ["O", 0.6329, 0.7933, 0.6367], ["O", 0.0073, 0.9935, 0.791], ["O", 0.5362, 0.5791, 0.6797], ["Hf", 0.5564, 0.9183, 0.9011], ["Si", 0.3661, 0.992, 0.6488], ["O", 0.7525, 0.1954, 0.8146], ["Si", 0.5714, 0.1599, 0.9412], ["O", 0.2153, 0.4559, 0.8217], ["Si", 0.6961, 0.1999, 0.8474], ["O", 0.7371, 0.0245, 0.7353], ["O", 0.9296, 0.7593, 0.9068], ["O", 0.5077, 0.5102, 0.7892], ["O", 0.9203, 0.5004, 0.9073], ["N", 0.5091, 0.1106, 0.7371], ["O", 0.3403, 0.4968, 0.8745], ["Si", 0.5058, 0.6141, 0.9332], ["O", 0.3837, 0.918, 0.7811], ["Si", 0.3507, 0.0003, 0.7552], ["Si", 0.3861, 0.5012, 0.7002], ["O", 0.9942, 0.0149, 0.6357], ["O", 0.3568, 0.8489, 0.9141], ["O", 0.99, 0.0029, 0.9649]]}, "definitions": "The barrier for holes is the channel's valence edge less the insulator's, and that for electrons is the insulator's conduction edge less the channel's. By our own rule, the glass's valence edge passes over one filled level for every 20 anions, which in oxides usually puts it 0.2 to 0.7 eV under the highest, and with nitrogen can put it further. Its conduction edge passes over up to as many empty levels that are spread over fewer than ten atoms.", "run_times": ["r²SCAN and HSE06 on the channel's crystal (8 atoms): 8 s on 16 vCPUs (Intel Xeon).", "melt, quench and vibrations of the glass with PET-MAD, 6 runs (116 atoms): 3,209 to 3,481 s each on 4 vCPUs (AMD EPYC).", "r²SCAN relaxation of the glass in the DFT code, 6 runs (116 atoms): 228 to 942 s each on 16 vCPUs (AMD EPYC, Intel Xeon).", "levels of the glass in the DFT code, once with HSE06 and twice with dielectric-dependent PBE0, 6 runs (116 atoms): 462 to 1,252 s each on 16 vCPUs (AMD EPYC, Intel Xeon).", "melt and quench of the insulator on the channel with PET-MAD, 10 runs (281 atoms): 629 to 1,725 s each on 16 vCPUs (AMD EPYC, Intel Xeon).", "r²SCAN relaxation of the stack in the DFT code, 10 runs (377 atoms): 152 to 531 s each on 16 vCPUs (AMD EPYC, Intel Xeon)."]}